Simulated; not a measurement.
{"formula": "La2Si", "space_group": "C2/m", "property": "relaxed structure and formation energy", "method": {"name": "r²SCAN", "program": "dft", "known_error": "On alloys and other crystals with few anions or none in our tests, it missed measured formation enthalpies by 0.05 eV per atom and volumes by 1.5% on average. Its competing phases and elements may have used any of our builds. Put on one zero, their energies agreed within 0.13 meV per atom in nine of ten, but about one magnetic run in fifty ended in another state."}, "notes": ["A learned potential took the relaxation's first steps, and DFT finished it. No distortion of lower symmetry was looked for, except any that an order of spins or orbitals brings, so the crystal may be unstable against one.", "The hull is built from a list of measured and predicted phases of these elements, in the same method. Most of those were relaxed by a learned potential and then loosely by DFT, which in a few left the potential's cell as it was.", "The states at the Fermi level are averaged over about 0.1 eV.", "A label such as La1 counts that element's sites, in the structure's order.", "The formation energy is relative to double hcp La and diamond Si."], "caution": "Some of these results are doubtful; see the notes after them.", "values": {"formation_energy_eV_per_atom": -0.567, "energy_above_hull_meV_per_atom": 35, "cohesive_energy_eV_per_atom": 4.74, "band_gap_eV": 0.0, "states_at_fermi_level_per_eV_per_atom": 0.33, "unenhanced_sommerfeld_coefficient_mJ_per_K2_per_mol_of_atoms": 0.77, "density_g_per_cm3": 5.56, "volume_Å3_per_atom": 30.45, "magnetic_order": "antiferromagnetic", "kind_of_order_is_decided_in_this_method": true, "net_moment_μB_per_formula_unit": 0.0, "dimensions_of_bonding": 3, "is_polar": false, "nearest_neighbours_Å": {"Si–Si": 2.44, "La–Si": 3.11}, "neighbours": {"La1": "5 Si (2 at 3.16, 2 at 3.21 and 1 at 3.61 Å) and 9 La at 3.78 to 4.03 Å", "La2": "3 Si (2 at 3.11 and 1 at 3.35 Å) and 9 La at 3.50 to 4.03 Å", "Si": "1 Si at 2.44 Å and 8 La at 3.11 to 3.61 Å"}, "lowest_mixture_of_other_formulas": [{"formula": "La5Si3", "space_group": "I4/mcm", "share_of_atoms": 0.889, "formation_energy_eV_per_atom": -0.676, "structure_is_from": "the Materials Project"}, {"formula": "La", "share_of_atoms": 0.111}], "energy_above_that_mixture_meV_per_atom": 35}, "structure": {"cell": {"a": 11.888, "b": 4.395, "c": 8.819, "beta": 127.52}, "sites": [["La", "4i", 0.0808, 0, 0.3623], ["La", "4i", 0.3282, 0, 0.9341], ["Si", "4i", 0.3792, 0, 0.3515]], "relaxed_in": "r²SCAN", "before_relaxation": {"source": "a calculated one from the Alexandria database", "space_group": "C2/m", "cell": {"a": 11.696, "b": 4.377, "c": 8.64, "beta": 126.73}, "sites": [["La", "4i", 0.0819, 0, 0.3587], ["La", "4i", 0.3275, 0, 0.9324], ["Si", "4i", 0.3793, 0, 0.3505]]}}, "notes_on_the_results": {"notes": ["Another structure of this formula, one from Alexandria in space group P-62m, lies 29 meV per atom below the crystal. That structure has a formation energy of −0.595 eV per atom and 29.4 Å³ per atom, and is listed with 9 atoms in its primitive cell. On its own mesh of k-points, that structure's gap is zero in r²SCAN.", "Only some starts reach its moments, and DFT often gives such a metal moments that the real one lacks, so this one's may not be real."]}, "run_times": {"relaxation_and_ground_state": ["The learned potential PET-MAD, first guess at the structure, which DFT may not use (6 atoms): 25 s on 4 vCPUs (AMD EPYC).", "r²SCAN single point, 6 runs (6 atoms): from 8 s (180 k-points, light settings) to 74 s (180 k-points, spin-polarised, light settings) on 4 vCPUs (Intel Xeon), summing to 4.2 min.", "r²SCAN single point, 8 runs: from 10 s (6 atoms, 576 k-points) to 92 s (12 atoms, 288 k-points, spin-polarised) on 16 vCPUs, summing to 5.5 min.", "r²SCAN relaxation, 3 runs: from 18 s (6 atoms, 240 k-points, 6 steps) to 2.2 min (12 atoms, 120 k-points, spin-polarised, 6 steps) on 16 vCPUs (Intel Xeon), summing to 4.3 min.", "r²SCAN single point with band energies (12 atoms, 288 k-points, bands at 201 k-points, spin-polarised): 2.1 min on 16 vCPUs (Intel Xeon).", "Together these used 3.5 vCPU-hours."]}}